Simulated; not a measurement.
{"formula": "Ba2AgTaO6", "space_group": "Fm-3m", "property": "lattice thermal conductivity", "of": {"temperature_K": 300}, "method": {"name": "the phonons' Boltzmann equation with three-phonon, four-phonon and isotope scattering but none by spins, and wave-like tunnelling between branches, on forces from r²SCAN", "program": "The DFT code, phono3py 4.13 and FourPhonon 1.3, with our own scripts for the force constants", "known_error": "In our test of r²SCAN near 300 K on 44 crystals that are bonded in three dimensions, it lay typically 13% above single crystals' measured values and 50% above polycrystals', and one in ten was off by a factor of 2. None of those was a metal or a magnet, or held hydrogen."}, "notes": ["The crystal is taken as perfectly ordered, and any mixing of its elements on one kind of site, as in a solid solution, would usually lower the conductivity, and greatly if their masses differ widely.", "The conductivity is a mean over directions, for the perfect lattice as it is at 0 K, whether or not that survives to this temperature.", "The force constants were fitted to the forces in 26 randomly displaced supercells, with Born charges found by perturbation theory with PBEsol+U, on the crystal as relaxed in that, with a U of 5 eV on Ag.", "The strongest bonds set the cubic forces' share, which says little of a loosely held atom.", "The carriers' medians are weighted by the heat that each mode carries, and that of the free path needn't be the product of the other two. These medians follow whichever modes still carry the heat, so more scattering can raise them.", "Branches are counted from the lowest at each wavevector.", "The phonons' mesh has 729 wavevectors, and a listed mode's share of the heat is that of all its equivalent wavevectors together. The modes nearest Γ also stand for the longer waves that the mesh misses, so their shares, and those of the lowest frequencies, depend on the mesh. The four-phonon rates are sampled at random, so the lifetime and share of a mode that is scattered mostly that way can be far off.", "Tunnelling between branches is in the conductivity, and is left out of the shares of the heat and of the medians.", "The heat capacity and the diffusivity too are the vibrations' alone.", "Wavevectors q are in the reciprocal axes of the conventional cell.", "The values leave out spin–orbit coupling.", "The remaining notes are on the crystal's structure and ground state.", "r²SCAN can choose the wrong magnetic order, or give one to a crystal that really has none."], "caution": "The crystal's structure or ground state is in some doubt; see the notes after the results.", "structure": {"cell": {"a": 8.287}, "sites": [["Ag", "4a", 0, 0, 0], ["Ba", "8c", 0.25, 0.25, 0.25], ["Ta", "4b", 0.5, 0.5, 0.5], ["O", "24e", 0.2615, 0, 0]], "relaxed_in": "r²SCAN", "starting_structure": "a calculated one from the Alexandria database"}, "values": {"conductivity_W_per_m_K": 4.8, "isotopically_pure_conductivity_W_per_m_K": 4.8, "conductivity_in_100_nm_grains_W_per_m_K": 3.8, "frequency_below_which_heat_is_carried_in_100_nm_grains_cm-1": {"50%": 90, "90%": 263}, "percent_of_heat_by_the_lowest_three_branches_in_100_nm_grains": 50, "lattice_thermal_diffusivity_mm2_per_s": 2.0, "isochoric_heat_capacity_MJ_per_m3_K": 2.46, "heat_carriers": {"median_free_path_nm": 16, "median_speed_km_per_s": 2.6, "median_lifetime_ps": 6.9, "percent_of_heat_capacity_that_carries_half_the_heat": 1.9}, "frequency_below_which_heat_is_carried_cm-1": {"50%": 75, "90%": 217}, "percent_of_heat_by_frequency_cm-1": {"0 to 50": 32, "50 to 100": 32, "100 to 150": 19, "150 to 200": 6, "200 to 250": 3, "250 to 300": 3, "300 to 350": 3, "over 350": 3}, "percent_of_heat_by_branch": {"1": 18, "2": 17, "3": 25, "4": 2, "5": 2, "6": 2, "7 to 30": 35}, "modes_that_carry_the_most_heat": [{"branch": 3, "at": "q = (1/9, 1/9, 1/9)", "equivalent_wavevectors": 8, "frequency_cm-1": 41, "speed_km_per_s": 5.2, "lifetime_ps": 24, "percent_of_heat": 8.3}, {"branch": 3, "at": "q = (1/3, 1/9, 1/9)", "equivalent_wavevectors": 24, "frequency_cm-1": 75, "speed_km_per_s": 4.5, "lifetime_ps": 10, "percent_of_heat": 5.7}, {"branch": 3, "at": "q = (2/9, 0, 0)", "equivalent_wavevectors": 6, "frequency_cm-1": 46, "speed_km_per_s": 5.0, "lifetime_ps": 18, "percent_of_heat": 4.3}, {"branch": 3, "at": "q = (2/9, 2/9, 0)", "equivalent_wavevectors": 12, "frequency_cm-1": 65, "speed_km_per_s": 4.8, "lifetime_ps": 11, "percent_of_heat": 3.8}, {"branch": 1, "at": "q = (1/9, 1/9, 1/9)", "equivalent_wavevectors": 8, "frequency_cm-1": 22, "speed_km_per_s": 2.8, "lifetime_ps": 29, "percent_of_heat": 3.0}, {"branch": 2, "at": "q = (1/9, 1/9, 1/9)", "equivalent_wavevectors": 8, "frequency_cm-1": 22, "speed_km_per_s": 2.8, "lifetime_ps": 29, "percent_of_heat": 3.0}, {"branch": 1, "at": "q = (1/3, 1/9, 1/9)", "equivalent_wavevectors": 24, "frequency_cm-1": 42, "speed_km_per_s": 2.6, "lifetime_ps": 13, "percent_of_heat": 2.5}, {"branch": 2, "at": "q = (1/3, 1/9, 1/9)", "equivalent_wavevectors": 24, "frequency_cm-1": 43, "speed_km_per_s": 2.6, "lifetime_ps": 12, "percent_of_heat": 2.3}], "heat_capacity_weighted_anharmonic_linewidth_percent_of_frequency": 2.5, "cubic_forces_at_classical_thermal_displacements_percent_of_harmonic": 19, "four_phonon_percent_of_heat_carrying_phonons_scattering": 16, "tunnelling_percent_of_conductivity": 7}, "ground_state": {"method": "r²SCAN", "program": "dft", "energy_above_hull_meV_per_atom": 59, "magnetic_order": "antiferromagnetic"}, "notes_on_the_results": {"notes": ["The forces are those of the antiferromagnetic state that was calculated, at 0 K. Its spins then have less symmetry than the crystal, so the fit averages the force constants over their domains, and misses the harmonic forces by 3.1%. Heat that the spins carry is left out, and so is their scattering of phonons. That scattering would lower the lattice's part, above all where the spins are disordered. In our test at 300 K, MnF₂, MnO and MnTe, and NiO and Fe₂O₃ with a U, came out at 0.7 to 1.4 times their measured conductivities, but Cr₂O₃ at 3.4 times.", "The conductivity would be 23% higher without four-phonon scattering, and 2% lower in the relaxation-time approximation.", "Our own correction for the longest sound waves, which phono3py's mesh samples poorly, gives 11% of the conductivity.", "The grains' walls are taken to scatter every phonon. The conductivity in grains includes 0.36 W/(m K) of tunnelling, which was calculated again with the walls' scattering added to the modes' widths.", "Tunnelling isn't calculated again for the mean values without four-phonon scattering and with one isotope of each element, but is held at 0.36 W/(m K).", "By the fitted force constants, the lowest optical mode at Γ is 67 cm⁻¹, with 100% of its kinetic energy on O; and the lowest mode of the waves that double the cell, at L, is 74 cm⁻¹, moving the atoms mostly across the wavevector, with 65% of its kinetic energy on Ba and 27% on Ta. A mode can be low because its atoms are heavy, so these shares needn't show which atom is held most loosely.", "A separate calculation of its harmonic spectrum, by frozen waves, found no imaginary mode at its own wavevectors.", "The remaining notes are on the crystal's structure and ground state.", "Without a U, the gap in r²SCAN of a compound with moments on an open d shell can be several times too narrow."]}, "run_times": {"this_property": ["Drawing of randomly displaced supercells: 1 s on 4 vCPUs (AMD EPYC).", "r²SCAN single point, 30 runs (spin-polarised): from 18 s (60 atoms, 2×2×2 k-mesh) to 72 s (100 atoms, 12 k-points) on 16 vCPUs (AMD EPYC), summing to 19 min.", "PBEsol+U single point, 9 runs (20 atoms, spin-polarised): from 9 s (25 k-points, light settings) to 28 s (196 k-points) on 4 vCPUs (AMD EPYC), summing to 2.8 min.", "PBEsol+U single point (20 atoms, 200 k-points, spin-polarised): 10 s on 16 vCPUs (AMD EPYC).", "PBEsol+U search for the lowest filling of the orbitals, 2 runs (20 atoms, 16 k-points, spin-polarised, light settings): 6 to 28 s each on 4 vCPUs (AMD EPYC).", "PBEsol+U relaxation (20 atoms, 64 k-points, spin-polarised, 5 steps): 11 s on 16 vCPUs (AMD EPYC).", "PBEsol+U single point with band energies, 4 runs (20 atoms, 196 k-points, spin-polarised): from 11 s (bands at 19 k-points) to 20 s (bands at 74 k-points) on 16 vCPUs (AMD EPYC), summing to 70 s.", "PBEsol+U DFPT permittivity and Born charges with their ground state, 2 runs (20 atoms, spin-polarised): 4.1 min (196 k-points, 256-point k-mesh for the field's response in a reduced basis) and 12 min (500 k-points, 2,048-point k-mesh for the field's response in a reduced basis) on 32 vCPUs.", "phono3py and FourPhonon, phonon Boltzmann transport with three-phonon scattering and randomly sampled four-phonon processes, after a fit of force constants to given forces (10 atoms, 729 three-phonon q-points): 47 s on 16 vCPUs (AMD EPYC).", "Together these used 14 vCPU-hours."]}}